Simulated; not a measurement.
{"formula": "AgBSe2", "space_group": "C2/c", "property": "Bader charges", "method": {"name": "r²SCAN+rVV10, with Bader's analysis of the density", "program": "our DFT code", "known_error": "In our tests on over 100 crystals, our DFT code's and VASP's mean charges of an element differed by 0.01 e in the median, and by about 0.3 e at most, in perchlorates, where our DFT code's match a calculation with all the electrons."}, "notes": ["A Bader charge is not an oxidation state: in a salt it's usually smaller, and in an alloy it also counts how the atoms share the space.", "Our own script averages the atoms' charges, and gives any maximum of the density on a bond between two like atoms of a non-metal or metalloid to those atoms.", "The remaining notes are on the crystal's structure and ground state.", "r²SCAN+rVV10 puts Cu's and Ag's filled d levels too high, so such a compound's gap is typically 0.6 to 1.1 eV too narrow, and can close."], "caution": "The crystal's structure or ground state is in some doubt; see the notes after the results.", "values": {"mean_charges_e": {"Ag": 0.34, "B": 0.83, "Se": -0.59}, "mean_basin_volumes_Å3": {"Ag": 20.2, "B": 6.8, "Se": 25.8}}, "structure": {"cell": {"a": 8.264, "b": 8.425, "c": 5.49, "beta": 124.55}, "sites": [["Ag", "4e", 0, 0.0447, 0.25], ["B", "4e", 0, 0.492, 0.25], ["Se", "8f", 0.16, 0.3693, 0.6454]], "relaxed_in": "r²SCAN+rVV10", "starting_structure": "a calculated one from the Alexandria database"}, "ground_state": {"method": "r²SCAN+rVV10", "program": "our DFT code", "energy_above_hull_meV_per_atom": 86, "magnetic_order": "none"}, "notes_on_the_results": {"notes": ["The remaining notes are on the crystal's structure and ground state.", "The crystal's relaxation moved far from the starting structure.", "Another structure of this formula, one built by analogy with a form of CuBSe₂, in space group I-42d, lies 41 meV per atom below the crystal."]}, "run_times": {"this_property": ["Our DFT code, r²SCAN+rVV10 single point with Bader charges (8 atoms, 252 k-points): 25 s on 4 vCPUs (AMD EPYC)."]}}